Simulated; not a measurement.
{"what": "The passage of one Co atom through monolayer h-BN with a four-atom hole (one N and its three neighbours) whose 6 rim atoms are replaced by O.", "series": ["Metals through monolayer h-BN with a four-atom hole (one N and its three neighbours) whose 6 rim atoms are replaced by O (the metal changes)", "Co through openings in monolayer h-BN (the opening changes)"], "method": "Plane-wave PAW DFT in our DFT code, with a smooth cutoff about 540 eV, Gaussian smearing of 0.01 eV, a dipole correction and a search for lower electronic states at each minimum and top. Structures, and every value that names no other method, are from r²SCAN+rVV10 on Γ alone, at its own lattice constant. The values of HSE06+rVV10, rev-vdW-DF2, RPBE are single points at those structures, and not their own minima or saddles. HSE06's rVV10 has our DFT code's own fitted damping. RPBE has no dispersion. The periodic cell is neutral, with one guest, and the sheet free-standing, with no substrate, metal film or field. Energies are static, with no zero-point or thermal terms, and with collinear spin and no spin–orbit coupling.", "search": "The learned potential PET-MAD-S 1.6 proposed the structures: it dropped the atom on up to ten spots of each face (or of one, where they're alike) and put it at 16 random places in the sheet, all within 3.1 Å of the defect's middle. The minima and tops given here were then relaxed in r²SCAN+rVV10, with every atom free and the cell fixed, the tops by a climbing elastic band. The atom was also dropped into the widest channel, and straight over the potential's best landing, in r²SCAN+rVV10 itself. The path is the lowest over all those hops, which may be joined through copies by symmetry. Hops that looked far lower than the highest weren't climbed. No path was tried on which the atom stays behind in place of one of the sheet's, so a lower route may exist.", "lab_check": "The barriers are unchecked, as we found no measured one for a metal's passage through a known opening. Against related measurements, mostly on supported sheets or bulk crystals, r²SCAN+rVV10 missed two of our marks. Taking a top under the free atom's energy plus 0.3 eV as passable, it gave 4 of 5 reported outcomes (3 of them inferred with DFT's help), but not the only one that was blocked, Au at bilayer silica. For K on graphene it gave a binding 46% (0.46 eV) stronger, and a height just over 7% lower, than those on graphite, against marks of 25% and 7%. It met our marks on 6 bond lengths in graphene's holes (1.2% off on average; 4 are EXAFS fits of N-doped carbon powders) and on adatoms' sites and magnetism (5 of 6 right, but not Co's site).", "known_errors": "The search can miss a lower path or minimum. A second one, with other random starts and twice the effort, moved 5 of 58 random cases' barriers by over 0.1 eV: one down by 0.4 eV (53%), and four up by 8 to 14%. Another learned potential led DFT to a barrier over 0.1 eV lower in 2 of 27 (by 4 to 5%), and to such a deeper minimum in 1 of 28 (by 7% of its binding). Cells about twice as large moved 10 barriers by 0.05 eV on average (1.5% of their mean, but 45% of the smallest), and their binding energies by up to 7%, though the cases that depend most on the k-mesh weren't among them. In 4 cases VASP, on the same structures, differed by up to 0.02 eV in the barrier (at most 8%) and up to 0.13 eV in the binding energy (29% of that one).", "definitions": "A minimum counts if the guest has pulled none of the sheet's atoms from its place and lies within 3.9 Å of the defect's axis, or else only where no other was found. A landing is the lowest such one that an atom dropped from that side relaxed into, which can lie within the sheet, or at which the proposed paths stopped at over 0.5 Å from the middle on that side, if the way from there has the same top. A barrier is the path's top over that landing, so it leaves out the energy to get away again afterwards. The binding energy is the free atom's and the empty sheet's, less that of the deepest minimum that counts, which needn't lie on the path. A height is over the sheet's middle plane, as that lies about the atom. The solid metal is hcp Co.", "empty_sheet": {"cell": "B33O6N29", "unstrained_lattice_constant_A": 2.499, "faces_are_alike": true, "widest_straight_channel_radius_to_the_nuclei_A": 2.56, "buckling_A": 0.01, "cell_moment_muB": {"r²SCAN+rVV10": 0.0, "HSE06+rVV10": 0.0, "rev-vdW-DF2": 0.0, "RPBE": 0.0}, "highest_filled_and_lowest_empty_level_from_the_upper_vacuum_eV": {"r²SCAN+rVV10": [-6.24, -0.85], "HSE06+rVV10": [-6.8, -1.04]}, "about": "This is the lowest form that was found from starts near the plain cut. One whose atoms have hopped to other sites could be lower.", "largest_move_as_the_opening_relaxed_A": 0.1}, "free_atom_moment_muB": {"r²SCAN+rVV10": 3.0, "HSE06+rVV10": 3.0, "rev-vdW-DF2": 3.0, "RPBE": 3.0}, "outcome": "In r²SCAN+rVV10 the cell's moment is 3 μB at the upper landing and 1 at the top, so the barrier assumes that the spin changes freely on the way.", "energies": {"barrier_from_above_eV": {"r²SCAN+rVV10": 0.69, "HSE06+rVV10": 0.59, "rev-vdW-DF2": 0.46, "RPBE": 0.76}, "binding_energy_eV": {"r²SCAN+rVV10": 0.71, "HSE06+rVV10": 0.27, "rev-vdW-DF2": 0.48, "RPBE": -0.04}, "top_over_the_free_atom_eV": {"r²SCAN+rVV10": -0.02, "HSE06+rVV10": 0.33, "rev-vdW-DF2": -0.03, "RPBE": 0.8}, "deepest_minimum_over_the_solid_metal_eV": {"r²SCAN+rVV10": 4.18}, "top_over_the_solid_metal_eV": {"r²SCAN+rVV10": 4.88}, "deepest_minimum_over_an_adatom_on_the_perfect_sheet_eV": {"r²SCAN+rVV10": 0.05, "HSE06+rVV10": -0.01, "rev-vdW-DF2": 0.07, "RPBE": 0.04}, "top_over_an_adatom_on_the_perfect_sheet_eV": {"r²SCAN+rVV10": 0.74, "HSE06+rVV10": 0.59, "rev-vdW-DF2": 0.53, "RPBE": 0.8}}, "agreement": {"barrier_from_above": "The 4 functionals span 0.30 eV (43% of r²SCAN+rVV10's value), and agree on the sign.", "binding_energy": "The 4 functionals span 0.75 eV (106% of r²SCAN+rVV10's value), and differ in sign.", "top_over_the_free_atom": "The 4 functionals span 0.83 eV, and differ in sign."}, "rates": {"about": "log₁₀ of the passages a second of an atom at the upper landing, by Arrhenius's law with an assumed, and not calculated, attempt frequency of 10¹³ per second. It leaves out getting away on the far side, and the atom's leaving by easier ways.", "at_100_C": {"r²SCAN+rVV10": 3.7, "HSE06+rVV10": 5.0, "rev-vdW-DF2": 6.8, "RPBE": 2.7, "spread_in_decades": 4.1}, "at_400_C": {"r²SCAN+rVV10": 7.8, "HSE06+rVV10": 8.6, "rev-vdW-DF2": 9.6, "RPBE": 7.3, "spread_in_decades": 2.2}}, "landing_from_above": {"height_A": 1.64, "nearest_neighbours_A": {"O": [2.23, 2.26]}, "guest_hirshfeld_moment_muB": 2.85, "guest_bader_charge_e": 0.08, "largest_move_of_a_sheet_atom_A": 0.07, "cell_moment_muB": {"r²SCAN+rVV10": 3.0, "HSE06+rVV10": 3.0, "rev-vdW-DF2": 3.0, "RPBE": 3.0}, "highest_filled_and_lowest_empty_level_from_the_upper_vacuum_eV": {"r²SCAN+rVV10": [-3.29, -1.81], "HSE06+rVV10": [-3.54, -1.67]}}, "top_of_the_path": {"height_A": 0.0, "nearest_neighbours_A": {"O": [2.16, 2.21]}, "guest_hirshfeld_moment_muB": 1.41, "guest_bader_charge_e": 0.26, "largest_move_of_a_sheet_atom_A": 0.04, "cell_moment_muB": {"r²SCAN+rVV10": 1.0, "HSE06+rVV10": 1.0, "rev-vdW-DF2": 1.0, "RPBE": 1.0}, "highest_filled_and_lowest_empty_level_from_the_upper_vacuum_eV": {"r²SCAN+rVV10": [-2.0, -1.25], "HSE06+rVV10": [-2.05, -1.4]}, "energy_of_bending_the_sheet_alone_eV": 0.06}, "path": {"about": "From above to below, in r²SCAN+rVV10. Energies count from the landing from above, and the images' include the smearing's entropy.", "steps": [{"minimum_eV": 0.0, "height_A": 1.64, "nearest_neighbours_A": {"O": [2.23, 2.26]}}, {"hop": "climbed", "top_eV": 0.69, "images_height_A": [1.64, 1.29, 0.74, 0.0, -0.74, -1.3, -1.64], "images_eV": [0.0, 0.08, 0.36, 0.71, 0.36, 0.08, 0.0], "images_cell_moment_muB": [3.0, 3.0, 3.0, 3.0, 3.0, 3.0, 3.0]}, {"minimum_eV": 0.0, "height_A": -1.64, "nearest_neighbours_A": {"O": [2.23, 2.26]}}], "crosses_this_far_from_the_axis_A": 0.5}, "structures": {"about": "Cartesian positions in Å, from r²SCAN+rVV10, of the guest and of 24 of the sheet's atoms about its way.", "cell": [[14.996, 0.0, 0.0], [-7.498, 12.987, 0.0], [0.0, 0.0, 14.0]], "empty": ["B -2.44 2.88 0.00", "O -1.20 2.26 0.00", "N -2.49 4.33 0.00", "B 1.28 -3.55 0.00", "O 1.35 -2.17 0.00", "O 2.56 -0.09 0.00", "B 0.00 2.93 0.00", "O 1.20 2.26 0.00", "N 0.00 4.36 0.00", "B 2.53 -1.46 0.00", "N 3.78 -2.18 0.00", "B 3.71 0.67 0.00", "B 2.44 2.88 0.00", "N 3.68 2.13 0.00", "N 2.49 4.33 0.00", "N -4.99 -0.01 0.00", "N -3.78 -2.18 0.00", "B -3.71 0.67 0.00", "O -2.56 -0.09 0.00", "N -3.68 2.13 0.00", "B -1.28 -3.55 0.00", "N 0.00 -4.25 0.00", "B -2.53 -1.46 0.00", "O -1.35 -2.17 0.00"], "landing_from_above": ["Co -1.25 0.76 1.61", "B -2.45 2.89 -0.02", "O -1.20 2.24 -0.07", "N -2.49 4.33 0.00", "B 1.28 -3.55 -0.01", "O 1.35 -2.17 -0.04", "O 2.56 -0.09 -0.04", "B 0.01 2.93 -0.03", "O 1.20 2.26 -0.07", "N 0.00 4.36 0.01", "B 2.53 -1.46 -0.02", "N 3.78 -2.18 0.02", "B 3.71 0.67 -0.02", "B 2.44 2.88 -0.03", "N 3.69 2.13 -0.03", "N 2.49 4.33 0.00", "N -4.99 -0.01 0.00", "N -3.77 -2.18 0.02", "B -3.73 0.68 -0.02", "O -2.55 -0.08 -0.04", "N -3.69 2.13 -0.05", "B -1.27 -3.55 -0.02", "N 0.00 -4.25 -0.02", "B -2.53 -1.47 -0.01", "O -1.35 -2.17 -0.04"], "top_of_the_path": ["Co -0.39 0.26 0.00", "B -2.44 2.89 0.00", "O -1.18 2.27 0.00", "N -2.49 4.33 0.00", "B 1.28 -3.55 0.00", "O 1.35 -2.17 0.00", "O 2.56 -0.08 0.00", "B 0.02 2.96 0.00", "O 1.21 2.28 0.00", "N 0.00 4.38 0.00", "B 2.53 -1.46 0.00", "N 3.77 -2.18 0.00", "B 3.72 0.67 0.00", "B 2.46 2.89 0.00", "N 3.69 2.13 0.00", "N 2.50 4.34 0.00", "N -5.00 -0.01 0.00", "N -3.79 -2.19 0.00", "B -3.73 0.67 0.00", "O -2.57 -0.11 0.00", "N -3.68 2.12 0.00", "B -1.28 -3.57 0.00", "N 0.00 -4.26 0.00", "B -2.56 -1.50 0.00", "O -1.37 -2.18 0.00"]}, "run_times": ["relaxation with r²SCAN+rVV10 in our DFT code (2 atoms): 4 s on 8 vCPUs (AMD EPYC).", "starting structures, relaxed by the learned potential PET-MAD-S 1.6 (68 atoms): 58 s on 4 vCPUs (AMD EPYC).", "r²SCAN+rVV10 relaxations in our DFT code, with searches for lower electronic states, 9 runs (68 to 69 atoms): 30 to 486 s each on 16 vCPUs (AMD EPYC).", "a search for resting places and paths, by the learned potential PET-MAD-S 1.6 (69 atoms): 113 s on 8 vCPUs (AMD EPYC).", "r²SCAN+rVV10 climbing elastic band in our DFT code, with a search for lower electronic states at its top (69 atoms): 1,860 s on 16 vCPUs (AMD EPYC).", "single points in our DFT code, with searches for lower electronic states, by r²SCAN+rVV10, rev-vdW-DF2, RPBE, 4 runs (1 to 69 atoms): 61 to 303 s each on 16 vCPUs (AMD EPYC).", "HSE06+rVV10 single point in our DFT code, started from r²SCAN+rVV10's, with searches for lower electronic states, 3 runs (1 to 69 atoms): 25 to 42 s each on one H200.", "single points in our DFT code, with searches for lower electronic states, by r²SCAN+rVV10 (68 atoms): 35 s on 16 vCPUs (AMD EPYC).", "HSE06+rVV10 single point in our DFT code, started from r²SCAN+rVV10's, with searches for lower electronic states (68 atoms): 20 s on one H100.", "r²SCAN+rVV10 relaxation of the solid metal in our DFT code (2 atoms): 16 s on 8 vCPUs (AMD EPYC)."]}